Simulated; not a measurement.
{"formula": "LaSe2F", "space_group": "C2/m", "property": "spin–orbit splittings at the band edges", "method": {"name": "r²SCAN with spin–orbit coupling", "program": "dft", "known_error": "In our tests on 11 semiconductors with no atom heavier than tellurium, r²SCAN's split-off energies were typically 5% under the measured ones (in Carrier and Wei, arXiv:cond-mat/0403409), while its gaps are usually too narrow, and its spin splittings have had only one test against measurement (Sakano et al., arXiv:1205.3005)."}, "notes": ["The bands, and so the gap, were made self-consistent with spin–orbit coupling, with no atom moved.", "The crystal has an inversion, which with time reversal keeps every level twofold, so no band's spins are split.", "Coordinates of k are in the reciprocal axes of the conventional cell."], "values": {"r²SCAN_gap_without_the_coupling_eV": 0.58, "r²SCAN_gap_with_the_coupling_eV": 0.57, "valence_top_at": "Γ", "conduction_bottom_at": "zone-boundary point k = (1, 0, 0)", "valence_spin_splitting_meV": 0, "valence_spin_splitting_coefficient_α_eV_Å": 0, "conduction_spin_splitting_meV": 0, "conduction_spin_splitting_coefficient_α_eV_Å": 0}, "structure": {"cell": {"a": 10.972, "b": 4.119, "c": 9.624, "beta": 122.45}, "sites": [["La", "4i", 0.1225, 0, 0.2827], ["Se", "4i", 0.3825, 0, 0.9796], ["Se", "4i", 0.4422, 0, 0.353], ["F", "4i", 0.2506, 0, 0.582]], "relaxed_in": "r²SCAN", "starting_structure": "a calculated one from the Alexandria database"}, "ground_state": {"method": "r²SCAN", "program": "dft", "energy_above_hull_meV_per_atom": 74, "magnetic_order": "none"}, "notes_on_the_results": {"notes": ["Without the coupling, neither edge is a threefold level that lies clear of the other bands, so no split-off energy is given.", "The remaining notes are on the crystal's structure and ground state.", "At its size, the gap in r²SCAN is typically 20 to 40% too narrow, by our tests, and can be under half the real one."]}, "run_times": {"this_property": ["r²SCAN+SOC single point with band energies (8 atoms, 80 k-points, with a search for the band edges over many further k-points): 20 s on 16 vCPUs (Intel Xeon)."]}}